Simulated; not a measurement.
{"formula": "HoAl3(BO3)4", "space_group": "R32", "property": "point defect", "of": {"defect": "O vacancy", "site": ["O", "18f", 0.033, 0.2164, 0.1872]}, "method": {"name": "HSE06 supercell at one k-point, with the atoms held where r²SCAN left them after a search in PBEsol, and corrected for its size", "program": "VASP 6.6.1, with our DFT code for the band gap and the permittivities, and pydefect 0.10.1 for the correction", "known_error": "Seven anion vacancies' levels were 0.5 eV from measured ones on average."}, "notes": ["Charges from +2 to −2 were calculated, in a supercell of 120 atoms whose images lie 11.0 Å apart. There, at one mean-value k-point, away from Γ, VASP relaxed twelve defect structures with PBEsol, and then, with r²SCAN, the best at each charge that the defect held. A relaxation stops, often at its first step in the second functional, once it is predicted to gain under 4 meV more in the first or 8 meV in the second, and that gain is counted. One that runs out of steps may have up to 50 meV left. The size correction (after Kumagai and Oba) uses a static permittivity of 9.7 to 11.0 by axis. Of three sites it is on the one that is lowest at a charge of +2, by 0.85 and 1.29 eV in PBEsol. Its other charges were started only there, and on another site its levels may differ.", "Only the nearest neighbours are listed, so longer bonds may be left out.", "The remaining notes are on the crystal's structure and ground state.", "Ho is calculated as trivalent, with its 4f electrons held in the core, so their moment and levels are left out. Its PAW file is pslibrary's, regenerated with an added f projector that was set by agreement with VASP.", "The gap in r²SCAN is usually too narrow, but the 4f levels that are left out, above all Pr's and Tb's, can really lie inside a wide gap, and make the real one narrower still."], "caution": "Some of these results are doubtful; see the notes after them.", "values": {"host_band_gap_eV": 7.53, "stable_charges": null, "transition_levels": [{"charges": "+2/0", "above_valence_band_eV": 4.16, "below_conduction_band_eV": 3.37}, {"charges": "0/-2", "above_valence_band_eV": null, "below_conduction_band_eV": null}]}, "structure": {"cell": {"a": 9.276, "c": 7.208}, "sites": [["Ho", "3a", 0, 0, 0], ["Al", "9d", 0.5556, 0, 0], ["B", "3b", 0, 0, 0.5], ["B", "9e", 0.4433, 0, 0.5], ["O", "9e", 0.5916, 0, 0.5], ["O", "9e", 0.8512, 0, 0.5], ["O", "18f", 0.033, 0.2164, 0.1872]], "relaxed_in": "r²SCAN", "starting_structure": "a measured one from the Crystallography Open Database"}, "ground_state": {"method": "r²SCAN", "program": "our DFT code", "energy_above_hull_meV_per_atom": 0, "magnetic_order_without_4f_moments": "none"}, "notes_on_the_results": {"notes": ["VASP then ran HSE06 on five of the defect's structures and on the perfect cell, with the atoms held. Those are the states that were stable in r²SCAN or might become so, and the hybrid hasn't tested any other charge. The valence-band top is the perfect cell's highest level, moved by r²SCAN's step from its k-point to the true top, and the gap of 7.5 eV is HSE06's by our DFT code. The 4f electrons of Ho are held in the core, so any band edge, level or trapping that they would bring is left out.", "The study in r²SCAN has these doubts. At a charge of −2, but for the move of the conduction-band bottom to HSE06's, electrons are bound hardly more deeply than in the perfect crystal, if at all, and may lie on the host. So that charge isn't counted. Whether a charge more negative than 0 is stable isn't known, since that turns on an energy that this method can't give. The hybrid ran only on its structures, so a level beside a charge of −2 isn't settled here either.", "As the Fermi level rises through the gap, the defect's charge seems to go from +2 to 0, then −2. (+2/0) lies 4.16 eV above the valence-band top and 3.37 eV below the conduction-band bottom. It takes more than one electron at once (negative U), and there the charge +1 lies 0.87 eV higher. (0/−2) isn't settled, and came out 6.07 eV above the valence-band top and 1.46 eV below the conduction-band bottom. It takes more than one electron at once (negative U), and there the charge −1 lies 0.17 eV higher.", "Counting from the valence-band top, the study from r²SCAN's energies, in the same gap, has (+2/0) at 4.07 eV; (0/−2) at 6.11 eV. Not all of that study's levels are settled.", "At a charge of +2, one O atom nearby moves 1.4 Å, to lie between two empty sites, and then has 2 B at 1.43 Å. At a charge of 0, its nearest B (at first 1.37 Å away) moves about 0.2 Å inwards. At a charge of −2, its nearest B (at first 1.37 Å away) moves about 0.4 Å inwards.", "HSE06 often makes so wide a gap too narrow, by a few tenths of an eV or, in the widest, by over 2 eV, so levels may lie further from one edge or both than is given, and one just inside the true gap may be missed."]}, "run_times": {"this_property": ["Our DFT code, r²SCAN single point (20 atoms, 4×4×4 k-mesh): 17 s on 4 vCPUs (Intel Xeon).", "Our DFT code, HSE06 single point with band energies (20 atoms, 28 k-points, bands at 4 k-points): 47 s on 16 vCPUs (Intel Xeon).", "Our DFT code, r²SCAN single point with band energies (20 atoms, 100 k-points, bands at 4 k-points): 16 s on 4 vCPUs (Intel Xeon).", "Our DFT code, r²SCAN DFPT Γ-point phonons, permittivity and Born charges with their ground state (20 atoms, 4×4×4 k-mesh): 4.5 min on 16 vCPUs (AMD EPYC).", "pydefect, finite-size charge corrections, 18 runs: 2 to 3 s each on 4 vCPUs, summing to 42 s.", "Its runs, timed or not, include those on the perfect crystal, and the semilocal search for the defect's structures."]}}